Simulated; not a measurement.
{"formula": "Mg5Au4Al", "space_group": "P4/mmm", "property": "orbital make-up of the electronic states", "method": {"name": "r²SCAN, with Löwdin's projections of the states", "program": "our DFT code", "known_error": "In our tests on 61 crystals, our DFT code and VASP agreed within 0.05 eV on a centre and 1 point on a share nine times in ten, but another choice of orbitals often changes a share by 10 to 60% of itself, and typically moves a centre by 0.1 eV, or by 0.3 for an early metal's d and 0.7 for a metal's p."}, "notes": ["Our DFT code projects the states on free atoms' orbitals, made orthogonal by Löwdin's method, and our own script averages over energy, so counts and shares are approximate.", "A shell's centre is the mean energy of the middle 80% of its filled states, over all its element's atoms, and its marks are the means around their 10% and 90% points. Its count includes its share of the bonds, so a formally empty shell has one too.", "Energies are from the Fermi level, and states are counted down to −12 eV, or −17 for Al 3p. A shell may have gaps between its marks, so its centre is a mean and needn't be a level. Weight in a distant band can pull a mark far out, and the centre too.", "Densities of states are of both spins, and are converged to about 5%, except beside narrow peaks and in dips. Those at the Fermi level are averaged over about 0.1 eV, so beside a steep edge they take in its tail.", "These states are calculated without spin–orbit coupling, which would split Au 5d."], "caution": "Some of these results are doubtful; see the notes after them.", "structure": {"cell": {"a": 3.345, "c": 15.864}, "sites": [["Mg", "1a", 0, 0, 0], ["Mg", "2g", 0, 0, 0.1987], ["Mg", "2g", 0, 0, 0.3931], ["Au", "2h", 0.5, 0.5, 0.1002], ["Au", "2h", 0.5, 0.5, 0.3018], ["Al", "1d", 0.5, 0.5, 0.5]], "relaxed_in": "r²SCAN", "starting_structure": "a calculated one from the Alexandria database"}, "values": {"filled_shells": {"Au 5d": {"electrons_per_atom": 9.8, "centre_eV": -5.1, "lower_mark_eV": -6.1, "upper_mark_eV": -4.0}, "Al 3p": {"electrons_per_atom": 3.0, "centre_eV": -3.2, "lower_mark_eV": -6.8, "upper_mark_eV": -0.7}}, "states_at_the_fermi_level_per_eV_per_atom": 0.3, "mean_states_per_eV_per_atom_in_ranges_from_the_fermi_level": {"−1.5 to 0 eV": 0.28, "−0.3 to 0 eV": 0.29, "0 to 0.3 eV": 0.29, "0 to 1.5 eV": 0.28}, "shares_at_the_fermi_level_percent": {"Al 3p": 15, "Au 5d": 7, "the rest": 78}, "states_at_the_fermi_level_per_eV_per_atom_of_its_element": {"Au 5d": 0.05, "Al 3p": 0.46}}, "ground_state": {"method": "r²SCAN", "program": "our DFT code", "energy_above_hull_meV_per_atom": 78, "magnetic_order": "none"}, "notes_on_the_results": {"notes": ["Within 1.5 eV of the Fermi level the density of states, per eV and atom and averaged over about 0.1 eV, is highest (0.32) at +1.30 eV. Within 1.5 eV of the Fermi level it is lowest (0.25) at +1.00 eV.", "The rest of the states lies in shells that aren't named, such as most elements' outer s, or in no orbital, as between the atoms. At the Fermi level it is so large that the named shells are a poor description. Most metals' empty p shells aren't projected on, so their neighbours' counts and shares take in part of that weight."]}, "run_times": {"this_property": ["Our DFT code, r²SCAN single point with density of states (10 atoms, 363 k-points, 2,000-point k-mesh for the density of states): 9 s on 16 vCPUs (AMD EPYC)."]}}